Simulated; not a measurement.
{"formula": "MgAlGe", "space_group": "Pnma", "property": "electric field gradients and quadrupole couplings", "method": {"name": "r²SCAN", "program": "dft", "known_error": "In our tests on 74 crystals, 83 quadrupole couplings of various elements lay typically 10% from the measured ones, and within 25% four times in five, though small ones can be far off."}, "notes": ["The gradients are for atoms at rest. Vzz is the tensor's principal value of largest size. A coupling is the size of eQVzz/h, for the isotope's tabulated quadrupole moment Q (Stone, IAEA, INDC(NDS)-0833, 2021)."], "caution": "Some of these results are doubtful; see the notes after them.", "structure": {"cell": {"a": 6.655, "b": 4.029, "c": 8.223}, "sites": [["Mg", "4c", 0.0435, 0.25, 0.1779], ["Al", "4c", 0.1357, 0.25, 0.5694], ["Ge", "4c", 0.251, 0.25, 0.8805]], "relaxed_in": "r²SCAN", "starting_structure": "a calculated one from the Alexandria database"}, "values": {"sites": {"Mg": {"Vzz_1e21_V_per_m2": -0.57, "asymmetry": 0.55, "isotope": "25Mg", "quadrupole_coupling_size_MHz": 2.72, "highest_NQR_line_MHz": 0.775}, "Al": {"Vzz_1e21_V_per_m2": 0.49, "asymmetry": 0.04, "Vzz_axis": "towards a neighbouring Ge", "isotope": "27Al", "quadrupole_coupling_size_MHz": 1.74, "highest_NQR_line_MHz": 0.523}, "Ge": {"Vzz_1e21_V_per_m2": 3.98, "asymmetry": 0.36, "isotope": "73Ge", "quadrupole_coupling_size_MHz": 18.9, "highest_NQR_line_MHz": 3.11}}}, "ground_state": {"method": "r²SCAN", "program": "dft", "energy_above_hull_meV_per_atom": 110, "magnetic_order": "none"}, "notes_on_the_results": {"notes": ["At Al, a coarser mesh of k-points changes the gradient by 8%.", "Among the atoms of Al, Vzz lies along 2 different directions.", "By Löwdin's projections, Al's p orbital along the axis of Vzz holds 0.74 electrons, and the two across it 0.75 each on average. These counts move charge from anions to cations, so they compare only between sites with like neighbours, and to about 0.03 electron. In our tests an imbalance of under 0.2 electron followed the gradient poorly.", "At Mg and Ge, a coarser mesh of k-points may change the gradient by up to a quarter, or by 0.04 × 10²¹ V/m² where it is small."]}, "run_times": {"this_property": ["r²SCAN single point with electric field gradients (12 atoms, 840 k-points): 13 s on 16 vCPUs (AMD EPYC).", "r²SCAN single point with electric field gradients (12 atoms, 400 k-points): 22 s on 4 vCPUs (AMD EPYC).", "r²SCAN single point (12 atoms, 400 k-points): 26 s on 4 vCPUs (AMD EPYC).", "Together these used 6.7 vCPU-minutes."]}}